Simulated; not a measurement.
{"formula": "SrMg3(P2O7)2", "space_group": "P2_1/c", "property": "relaxed structure and formation energy", "method": {"name": "r²SCAN", "program": "dft", "known_error": "On oxides and halides in our tests, it missed measured formation enthalpies by 0.07 eV per atom and volumes by 1% on average. Its competing phases and elements may have used any of our builds. Put on one zero, their energies agreed within 0.13 meV per atom in nine of ten, but about one magnetic run in fifty ended in another state."}, "notes": ["A learned potential took the relaxation's first steps, and DFT finished it. No distortion of lower symmetry was looked for, except any that an order of spins or orbitals brings, so the crystal may be unstable against one.", "The hull is built from a list of measured and predicted phases of these elements, in the same method. Most of those were relaxed by a learned potential and then loosely by DFT, which in a few left the potential's cell as it was.", "A label such as Mg1 counts that element's sites, in the structure's order.", "The formation energy is relative to fcc Sr (ferromagnetic in r²SCAN, unlike the real metal; the moments lower that metal by about 8 meV per Sr atom), hcp Mg, black P (measured enthalpies usually start from red P or else from white P, which lies higher) and O₂ molecules.", "Our list of phases has no other structure of this formula, so none was compared.", "The gap in r²SCAN is typically 20 to 30% too narrow, by our tests."], "structure": {"cell": {"a": 7.48, "b": 7.68, "c": 9.501, "beta": 112.17}, "sites": [["Sr", "2a", 0, 0, 0], ["Mg", "2b", 0.5, 0, 0], ["Mg", "4e", 0.3157, 0.124, 0.4719], ["P", "4e", 0.1046, 0.0586, 0.7015], ["P", "4e", 0.3873, 0.7048, 0.194], ["O", "4e", 0.0981, 0.5203, 0.8074], ["O", "4e", 0.1271, 0.1794, 0.5841], ["O", "4e", 0.1799, 0.6302, 0.1771], ["O", "4e", 0.2337, 0.1174, 0.8641], ["O", "4e", 0.3442, 0.6231, 0.6111], ["O", "4e", 0.4712, 0.5771, 0.1129], ["O", "4e", 0.4964, 0.711, 0.3648]], "relaxed_in": "r²SCAN", "before_relaxation": {"source": "a guess, made by putting other elements into another crystal's structure, and relaxing or resizing it with learned potentials", "space_group": "P2_1/c", "cell": {"a": 7.545, "b": 7.705, "c": 9.492, "beta": 112.03}, "sites": [["Sr", "2a", 0, 0, 0], ["Mg", "2b", 0.5, 0, 0], ["Mg", "4e", 0.3161, 0.1232, 0.4711], ["P", "4e", 0.1066, 0.0538, 0.6999], ["P", "4e", 0.3899, 0.706, 0.1948], ["O", "4e", 0.0944, 0.5164, 0.8088], ["O", "4e", 0.1289, 0.1745, 0.5821], ["O", "4e", 0.183, 0.6346, 0.1766], ["O", "4e", 0.2343, 0.1132, 0.8623], ["O", "4e", 0.3476, 0.6224, 0.6119], ["O", "4e", 0.4732, 0.5772, 0.1146], ["O", "4e", 0.4977, 0.7118, 0.3657]]}}, "values": {"formation_energy_eV_per_atom": -2.845, "energy_above_hull_meV_per_atom": 0, "cohesive_energy_eV_per_atom": 5.58, "band_gap_eV": 6.14, "gap_is_direct": true, "least_direct_gap_eV": 6.14, "density_g_per_cm3": 3.34, "volume_Å3_per_atom": 11.49, "magnetic_order": "none", "dimensions_of_bonding": 3, "is_polar": false, "nearest_neighbours_Å": {"P–O": 1.51, "Mg–O": 2.06, "Sr–O": 2.57}, "neighbours": {"Sr": "8 O at 2.57 to 2.73 Å [2 more O at 3.32 Å]", "Mg1 and Mg2": "6 O at 2.06 to 2.21 Å [MgO₆ octahedron, angles 78 to 100°]", "P1 and P2": "4 O at 1.51 to 1.60 Å", "O1, O2 and O5": "1 P at 1.51 Å, 1 Mg at 2.07 to 2.11 Å and 1 Sr at 2.57 to 2.73 Å", "O3": "2 P at 1.60 Å (133° apart)", "O4": "1 P at 1.55 Å, 2 Mg at 2.12 and 2.21 Å and 1 Sr at 2.69 Å", "O6 and O7": "1 P at 1.52 Å and 2 Mg at 2.06 to 2.09 Å"}, "shortest_distances_of_other_pairs_Å": {"Mg–Mg": 3.17, "Sr–Mg": 3.74}, "lowest_mixture_of_other_formulas": [{"formula": "Mg2P2O7", "space_group": "P2_1/c", "share_of_atoms": 0.5, "formation_energy_eV_per_atom": -2.772, "structure_is_from": "the Materials Project"}, {"formula": "SrMgP2O7", "space_group": "P2_1/c", "share_of_atoms": 0.5, "formation_energy_eV_per_atom": -2.905, "structure_is_from": "the Materials Project"}], "energy_above_that_mixture_meV_per_atom": -6}, "notes_on_the_results": {"notes": ["Through its 8 O, Sr shares edges with 4 Mg and 2 P, and corners with 2 Mg and 4 P. Through its 6 O, Mg1 shares edges with 2 Sr and 2 Mg, and corners with 6 P. Through its 6 O, Mg2 shares edges with 1 Sr and 2 Mg, and corners with 1 Sr and 6 P. Through its 4 O, P1 shares an edge with 1 Sr, and corners with 1 Sr, 4 Mg and 1 P (P–O–P 133°). Through its 4 O, P2 shares corners with 1 Sr, 5 Mg and 1 P (P–O–P 133°).", "The relaxed crystal is itself among the listed phases, one built by analogy with a form of SrMn₃P₄O₁₄.", "No moments survive from a start with parallel spins.", "The band gap is direct, at Γ."]}, "run_times": {"relaxation_and_ground_state": ["The learned potential PET-MAD, first guess at the structure, which DFT may not use (44 atoms): 27 s on 4 vCPUs (AMD EPYC).", "r²SCAN single point, 2 runs (44 atoms): 16 s (3×3×3 k-mesh, spin-polarised) and 19 s (80 k-points) on 16 vCPUs (AMD EPYC).", "r²SCAN relaxation (44 atoms, 3×3×3 k-mesh, 5 steps): 16 s on 16 vCPUs (AMD EPYC).", "r²SCAN single point with band energies, 2 runs (44 atoms, 3×3×3 k-mesh): 11 s (bands at 5 k-points) and 30 s (bands at 75 k-points) on 16 vCPUs (AMD EPYC).", "Together these used 26 vCPU-minutes."]}}